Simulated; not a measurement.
{"formula": "AgMgCrCl6", "space_group": "P-31c", "property": "relaxed structure and formation energy", "method": {"name": "r²SCAN+U (U = 1 eV on Cr)", "program": "dft", "known_error": "On oxides and halides with a U in our tests, it missed measured formation enthalpies by 0.03 eV per atom and volumes by 1% on average. Its competing phases and elements may have used any of our builds. Put on one zero, their energies agreed within 0.13 meV per atom in nine of ten, but about one magnetic run in fifty ended in another state."}, "notes": ["A learned potential took the relaxation's first steps, and DFT finished it. No distortion of lower symmetry was looked for, except any that an order of spins or orbitals brings, so the crystal may be unstable against one.", "The hull is built from a list of measured and predicted phases of these elements, in the same method. Most of those were relaxed by a learned potential and then loosely by DFT, which in a few left the potential's cell as it was.", "The energies of the metals with a U, and of O₂, F₂ and Cl₂, each have a shift that is fitted to measured formation enthalpies.", "The formation energy is relative to fcc Ag, hcp Mg, Cr's fitted energy and Cl₂'s fitted energy.", "Our list of phases has no other structure of this formula, so none was compared.", "In our tests on five chlorides and bromides, the gap in r²SCAN with a U was up to 1.5 eV too narrow.", "r²SCAN+U can choose the wrong magnetic order, or give one to a crystal that really has none."], "caution": "Some of these results are doubtful; see the notes after them.", "values": {"formation_energy_eV_per_atom": -1.479, "energy_above_hull_meV_per_atom": 9, "band_gap_eV": 2.08, "gap_is_direct": false, "least_direct_gap_eV": 2.13, "density_g_per_cm3": 3.28, "volume_Å3_per_atom": 22.32, "magnetic_order": "ferromagnetic", "kind_of_order_is_decided_in_this_method": false, "net_moment_μB_per_formula_unit": 3.0, "dimensions_of_bonding": 3, "is_polar": false, "nearest_neighbours_Å": {"Cr–Cl": 2.37, "Mg–Cl": 2.49, "Ag–Cl": 2.76}, "neighbours": {"Ag": "6 Cl at 2.76 Å [AgCl₆ octahedron]", "Mg": "6 Cl at 2.49 Å [MgCl₆ octahedron, angles 81 to 93°]", "Cr": "6 Cl at 2.37 Å [CrCl₆ octahedron, angles 87 to 93°]", "Cl": "1 Cr at 2.37 Å, 1 Mg at 2.49 Å and 1 Ag at 2.76 Å"}, "shortest_distances_of_other_pairs_Å": {"Mg–Cr": 3.61}, "lowest_mixture_of_other_formulas": [{"formula": "CrCl3", "space_group": "R-3", "share_of_atoms": 0.444, "formation_energy_eV_per_atom": -1.42, "structure_is_from": "the Materials Project"}, {"formula": "MgCl2", "space_group": "R-3m", "share_of_atoms": 0.333, "formation_energy_eV_per_atom": -2.148, "structure_is_from": "the Materials Project"}, {"formula": "AgCl", "space_group": "Fm-3m", "share_of_atoms": 0.222, "formation_energy_eV_per_atom": -0.63, "structure_is_from": "the Materials Project"}], "energy_above_that_mixture_meV_per_atom": 9}, "structure": {"cell": {"a": 6.25, "c": 11.877}, "sites": [["Ag", "2b", 0, 0, 0], ["Mg", "2c", "1/3", "2/3", 0.25], ["Cr", "2d", "2/3", "1/3", 0.25], ["Cl", "12i", 0.0155, 0.3657, 0.6353]], "relaxed_in": "r²SCAN+U (U = 1 eV on Cr)", "before_relaxation": {"source": "a calculated one from the Alexandria database", "space_group": "P-31c", "cell": {"a": 6.293, "c": 12.024}, "sites": [["Ag", "2b", 0, 0, 0], ["Mg", "2c", "1/3", "2/3", 0.25], ["Cr", "2d", "2/3", "1/3", 0.25], ["Cl", "12i", 0.017, 0.3685, 0.6363]]}}, "notes_on_the_results": {"notes": ["Through its 6 Cl, Ag shares corners with 6 Mg and 6 Cr. Through its 6 Cl, Mg shares edges with 3 Cr, and corners with 6 Ag. Through its 6 Cl, Cr shares edges with 3 Mg, and corners with 6 Ag.", "The magnetic order is undecided, since the lowest states are too close to rank with confidence.", "The gap depends on the order: in r²SCAN+U and on the same k-points, another state, with opposed spins and no net moment, has a gap that is 0.09 eV wider.", "Occupations of the d shells' natural orbitals, out of 1 for each spin, with U = 1 eV on Cr: Cr, majority 0.98 × 3, 0.38 × 2 and minority 0.25 × 2, 0.08 × 3.", "The band gap is indirect, from Γ to a point near k = (0.42, −0.19, 0.32). Both edges of the gap belong to the majority spin. The least direct gap within one spin lies at a point near k = (0.54, −0.26, 0.36). Here k is in the reciprocal axes of the conventional cell."]}, "run_times": {"relaxation_and_ground_state": ["The learned potential PET-OMat, first guess at the structure, which DFT may not use (18 atoms): 5 s on 4 vCPUs (AMD EPYC).", "r²SCAN+U single point, 4 runs (18 atoms, 32 k-points): from 12 s (light settings) to 23 s (spin-polarised) on 4 vCPUs (Intel Xeon), summing to 74 s.", "r²SCAN+U single point, 6 runs (spin-polarised): from 12 s (36 atoms, 16 k-points, light settings) to 42 s (36 atoms, 72 k-points) on 16 vCPUs (Intel Xeon), summing to 2.4 min.", "r²SCAN+U relaxation (18 atoms, 32 k-points, spin-polarised, 4 steps): 11 s on 16 vCPUs (Intel Xeon).", "r²SCAN+U single point with band energies, 4 runs (18 atoms, 144 k-points, spin-polarised): from 27 s (bands at 40 k-points) to 34 s (bands at 21 k-points) on 16 vCPUs (Intel Xeon), summing to 2.0 min.", "Together these used 79 vCPU-minutes."]}}